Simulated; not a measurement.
{"material": "amorphous SiO₂/largely crystalline HfO₂ with an oxide layer of 75% Lu and 25% Ho", "family": "dipole layers between amorphous silica and largely crystalline hafnia", "design": {"dopant": "Ho", "codopant": "Lu", "share": 75}, "added_cations_1e14_per_cm2": {"Ho": 1.81, "Lu": 5.44}, "method": "Learned potentials made this structure. NEP89 quenched the two films, and PET-MAD relaxed them, and then, with every mass set to 25 u, melted the middle of the stack at 5000 K, held it at 3200 K for 4.5 ps, cooled it to 1400 K in 9 ps and then to 100 K, and relaxed it. r²SCAN in our DFT code at 500 eV (PAW, Γ point, dipole correction) then relaxed it for up to 12 steps, towards 0.12 eV/Å. Atoms tagged 0 stayed where the potentials put them, and those tagged 2 moved as one body. The undoped stacks' and crystalline oxides' values were calculated beforehand in our DFT code, with the same PAW files. A threshold shift is the vacuum step of a blank, which is the same stack with a layer of HfO₂, less this stack's. The learned potential is poor for open 4f shells, so it melted Y in place of Ho, and only the DFT relaxation tells the two apart. There Ho is trivalent, with its 4f electrons held in the core, so their levels are left out of the gap.", "check_against_measurements": "This method missed its check: for six elements, differences between mean shifts were 0.32 V off, where 0.25 was allowed and predicting no change gives 0.44. That supports a large change's direction, and not its size. The other quantities are unchecked. No measured shift was compared for Ho. No measured shift was compared for Lu.", "limits": "There is no silicon channel, gate metal or fixed charge, and the layer was put at the interface by hand. The potentials have no explicit long-range electrostatics. PET-MAD's energies favour large dipoles more than r²SCAN's do, so it probably exaggerates differences between layers. The slab's free faces can set its gap. The melt's height is fixed by an assumed volume for each oxide, which the added thickness mostly repeats.", "note": "This is one small glass. Its step scatters from glass to glass by 0.6 to 1.2 V, depending on the layer, so only the mean of many is a prediction. A state's shares are as our DFT code divides it among the atoms, and another division would give other shares.", "caution": "Some of these results are doubtful; see the notes after them.", "zero_of_the_shifts": "The blank only adds HfO₂ to HfO₂, which should shift nothing, yet its vacuum step lies 0.26 ± 0.05 V from that of the stack with no layer, for an unknown cause. So the zero of these shifts is unsure by about that much, and those from the blank were mostly more negative than the measured ones. This layer's mean shift is negative from the blank and positive from the stack with no layer, so the calculation doesn't show which way it moves a threshold.", "threshold_shift_of_all_cells_V": {"mean": -0.136, "standard_error": 0.077, "cells": 128, "mean_from_the_stack_with_no_layer": 0.129}, "r2SCAN": {"vacuum_step_hafnia_less_silica_eV": -1.092, "slab_gap_eV": 4.489, "highest_filled_state_shares": {"Si": 0.0, "O": 0.95, "Hf": 0.05, "Lu": 0.0, "Ho": 0.0}, "lowest_empty_state_shares": {"Si": 0.03, "O": 0.57, "Hf": 0.25, "Lu": 0.09, "Ho": 0.06}, "threshold_shift_V": -0.692, "largest_force_left_eV_per_angstrom": 0.071, "dopants": {"Ho": {"effective_coordination_number": 4.89, "oxygen_bond_angstrom": 2.262, "share_of_its_oxygens_on_Si": 0.64, "share_of_its_oxygens_on_Hf": 0.45}, "Lu": {"effective_coordination_number": 5.62, "oxygen_bond_angstrom": 2.229, "share_of_its_oxygens_on_Si": 0.37, "share_of_its_oxygens_on_Hf": 0.7}}, "Si_O_Si_bridges": 41, "oxygens_on_one_Si": 14, "O_O_bonds": 0}, "structure_from_the_learned_potentials": {"cell_angstrom": [10.5, 10.5, 29.0], "elements": "Si Si Si O O Si O Si O O O O O Si O Si O Si O O O Si O O Si O O O O O Si Si Si O Si Si O Si O O O O Si O Si O O O O O Si Si O O O Si Si O O O Si O O Si O O O O O O O O O O Hf O Hf Hf Hf O O Hf O O O O O O Hf Hf O Hf Hf O O Hf Hf O O Hf Hf Hf O O O Hf O Hf O Hf Hf O O O O O Hf O O Hf O O O O O O O O O O Hf O O O O O Hf O O Hf O O O Hf Lu O O O O O Lu Lu O Ho Ho O O Lu O O O Lu O Lu", "tags": "01111111100001010101110111110010001100111110011111000000000100001001011121112222112112211221212212122121211122121112112211112121121122212122222111111111111111111111", "positions_angstrom": [[6.223, 4.49, 6.498], [6.513, 4.436, 9.568], [8.415, 2.28, 9.939], [6.067, 9.499, 12.434], [0.559, 0.429, 13.408], [1.415, 5.681, 10.803], [0.801, 5.004, 9.463], [10.176, 9.641, 12.927], [1.126, 4.886, 12.209], [4.187, 0.811, 5.847], [7.568, 8.087, 5.949], [6.368, 3.982, 8.026], [7.666, 4.291, 5.75], [4.036, 7.344, 15.764], [9.73, 7.758, 7.43], [7.451, 8.654, 12.359], [4.166, 2.169, 8.041], [7.58, 2.47, 13.775], [9.373, 4.705, 7.684], [3.883, 5.697, 15.794], [7.26, 4.03, 14.187], [3.145, 0.504, 11.389], [4.89, 8.663, 6.302], [2.208, 9.028, 18.747], [5.53, 0.242, 13.3], [7.556, 8.27, 10.776], [5.25, 7.089, 10.716], [7.893, 0.833, 10.519], [3.679, 10.112, 8.141], [10.27, 10.38, 7.158], [7.648, 0.332, 8.94], [9.988, 9.17, 8.171], [6.169, 7.696, 6.758], [6.127, 0.39, 8.323], [6.636, 7.306, 9.878], [4.436, 5.743, 11.175], [9.416, 6.224, 5.4], [9.2, 7.764, 5.895], [9.845, 3.054, 10.031], [2.986, 5.768, 10.537], [3.877, 0.276, 12.894], [10.492, 9.478, 11.322], [1.179, 8.815, 10.437], [8.571, 9.499, 8.848], [10.389, 3.931, 8.697], [7.31, 5.842, 9.696], [8.335, 1.726, 8.376], [7.567, 7.267, 13.165], [0.995, 7.25, 10.816], [7.765, 6.118, 15.907], [9.216, 4.729, 6.054], [3.746, 9.859, 6.521], [6.428, 7.874, 8.381], [5.076, 3.48, 5.892], [2.205, 9.547, 5.98], [0.645, 10.102, 5.824], [0.906, 2.618, 6.155], [0.977, 9.071, 8.792], [0.717, 1.18, 5.352], [7.332, 3.345, 10.399], [3.995, 2.358, 6.421], [5.842, 6.102, 6.46], [2.51, 2.918, 6.029], [4.596, 0.791, 8.804], [4.393, 0.837, 10.388], [0.59, 2.769, 7.775], [10.373, 3.712, 5.478], [2.549, 9.514, 10.984], [10.183, 8.895, 5.129], [2.065, 1.654, 11.45], [8.959, 2.39, 12.974], [4.41, 5.585, 12.792], [9.629, 4.728, 22.049], [5.713, 10.454, 17.616], [6.721, 7.648, 16.74], [9.791, 9.205, 19.08], [0.88, 0.594, 22.342], [6.129, 8.502, 23.438], [2.625, 3.255, 23.441], [6.129, 9.976, 22.049], [4.401, 5.876, 20.23], [9.668, 2.642, 19.571], [6.129, 2.003, 21.856], [4.45, 3.283, 19.217], [5.518, 7.497, 15.07], [4.377, 1.959, 23.814], [0.879, 1.964, 23.814], [5.684, 10.408, 14.854], [6.348, 2.274, 19.764], [9.629, 3.257, 23.441], [2.63, 9.978, 22.055], [9.502, 7.308, 19.639], [6.126, 3.254, 23.44], [9.701, 1.21, 18.171], [0.879, 7.212, 23.814], [9.632, 8.506, 23.443], [5.691, 1.412, 16.203], [2.629, 2.006, 21.855], [9.967, 6.743, 17.771], [4.379, 0.592, 22.34], [4.377, 5.84, 22.334], [0.788, 10.412, 18.417], [6.132, 7.252, 21.852], [7.198, 8.256, 18.689], [7.875, 1.959, 23.812], [2.021, 2.042, 16.145], [7.876, 3.434, 20.017], [2.667, 2.338, 19.763], [7.88, 7.209, 23.808], [0.878, 5.845, 22.338], [6.05, 6.973, 19.78], [0.875, 4.406, 23.867], [1.025, 3.555, 19.548], [4.353, 8.179, 17.121], [8.568, 9.678, 12.956], [4.377, 4.4, 23.862], [0.753, 5.107, 17.833], [0.71, 6.28, 20.045], [9.635, 2.008, 21.857], [2.63, 8.504, 23.441], [8.271, 8.804, 16.37], [0.226, 8.507, 14.003], [6.988, 2.054, 17.848], [9.553, 3.894, 17.823], [7.877, 4.401, 23.863], [7.658, 0.719, 20.156], [9.631, 9.978, 22.054], [7.906, 6.214, 20.232], [5.906, 5.954, 17.935], [6.128, 4.726, 22.049], [4.087, 9.894, 18.647], [3.668, 1.264, 15.616], [4.38, 7.207, 23.807], [2.628, 7.255, 21.854], [9.64, 7.258, 21.855], [2.636, 1.095, 18.186], [7.878, 5.84, 22.336], [2.63, 5.902, 18.119], [2.626, 4.728, 22.052], [7.879, 0.59, 22.341], [4.381, 9.649, 23.866], [7.878, 9.65, 23.866], [0.881, 9.654, 23.871], [4.252, 4.7, 17.679], [2.736, 7.206, 19.724], [0.963, 0.966, 20.174], [6.282, 1.687, 13.079], [4.355, 0.814, 20.158], [7.562, 1.926, 15.364], [4.631, 8.472, 19.853], [7.983, 10.318, 18.221], [6.28, 5.858, 13.907], [1.588, 3.074, 14.456], [2.178, 5.262, 14.275], [2.15, 9.83, 14.531], [1.124, 0.174, 16.326], [0.672, 5.635, 15.785], [9.652, 7.282, 15.629], [5.39, 3.489, 16.464], [2.357, 3.634, 17.241], [2.803, 7.798, 14.841], [0.547, 2.56, 12.597], [5.141, 4.509, 10.398], [7.661, 3.859, 16.564]]}, "structure_after_r2SCAN": {"cell_angstrom": [10.5, 10.5, 29.0], "elements": "Si Si Si O O Si O Si O O O O O Si O Si O Si O O O Si O O Si O O O O O Si Si Si O Si Si O Si O O O O Si O Si O O O O O Si Si O O O Si Si O O O Si O O Si O O O O O O O O O O Hf O Hf Hf Hf O O Hf O O O O O O Hf Hf O Hf Hf O O Hf Hf O O Hf Hf Hf O O O Hf O Hf O Hf Hf O O O O O Hf O O Hf O O O O O O O O O O Hf O O O O O Hf O O Hf O O O Hf Lu O O O O O Lu Lu O Ho Ho O O Lu O O O Lu O Lu", "tags": "01111111100001010101110111110010001100111110011111000000000100001001011121112222112112211221212212122121211122121112112211112121121122212122222111111111111111111111", "positions_angstrom": [[6.223, 4.49, 6.498], [6.483, 4.46, 9.557], [8.384, 2.296, 9.979], [5.967, 9.598, 12.343], [0.488, 0.663, 13.18], [1.399, 5.809, 10.653], [0.785, 5.073, 9.356], [10.058, 9.892, 12.772], [1.087, 4.986, 12.012], [4.187, 0.811, 5.847], [7.568, 8.087, 5.949], [6.368, 3.982, 8.026], [7.666, 4.291, 5.75], [3.742, 7.638, 15.353], [9.73, 7.758, 7.43], [7.407, 8.852, 12.311], [4.166, 2.169, 8.041], [7.426, 2.658, 13.468], [9.373, 4.705, 7.684], [3.567, 6.012, 15.505], [7.142, 4.248, 13.77], [3.062, 0.626, 11.298], [4.89, 8.663, 6.302], [1.844, 9.367, 18.357], [5.41, 0.39, 13.137], [7.544, 8.31, 10.779], [5.286, 7.108, 10.763], [7.846, 0.84, 10.51], [3.679, 10.112, 8.141], [10.27, 10.38, 7.158], [7.653, 0.346, 8.932], [9.988, 9.17, 8.171], [6.169, 7.696, 6.758], [6.127, 0.39, 8.323], [6.646, 7.329, 9.882], [4.345, 5.796, 11.074], [9.416, 6.224, 5.4], [9.2, 7.764, 5.895], [9.832, 3.088, 10.045], [2.958, 5.956, 10.314], [3.754, 0.422, 12.803], [10.388, 9.602, 11.196], [1.127, 8.903, 10.426], [8.571, 9.499, 8.848], [10.389, 3.931, 8.697], [7.301, 5.855, 9.713], [8.346, 1.751, 8.402], [7.651, 7.544, 13.243], [0.927, 7.346, 10.817], [7.344, 6.334, 15.65], [9.216, 4.729, 6.054], [3.746, 9.859, 6.521], [6.428, 7.874, 8.381], [5.076, 3.48, 5.892], [2.205, 9.547, 5.98], [0.645, 10.102, 5.824], [0.906, 2.618, 6.155], [0.977, 9.071, 8.792], [0.717, 1.18, 5.352], [7.292, 3.371, 10.391], [3.995, 2.358, 6.421], [5.842, 6.102, 6.46], [2.51, 2.918, 6.029], [4.596, 0.791, 8.804], [4.386, 0.865, 10.374], [0.59, 2.769, 7.775], [10.373, 3.712, 5.478], [2.471, 9.62, 10.974], [10.183, 8.895, 5.129], [2.022, 1.808, 11.23], [8.813, 2.507, 12.675], [4.212, 5.634, 12.67], [9.231, 5.114, 21.698], [5.378, 10.846, 17.375], [6.36, 7.986, 16.405], [9.429, 9.538, 18.754], [0.482, 0.979, 21.991], [5.731, 8.888, 23.088], [2.227, 3.641, 23.09], [5.731, 10.362, 21.698], [4.013, 6.243, 19.888], [9.312, 2.959, 19.245], [5.731, 2.389, 21.505], [4.108, 3.625, 18.886], [5.232, 7.748, 14.683], [3.979, 2.345, 23.463], [0.481, 2.35, 23.463], [5.548, 10.651, 14.704], [5.993, 2.63, 19.421], [9.231, 3.643, 23.09], [2.232, 10.364, 21.704], [9.11, 7.638, 19.264], [5.728, 3.64, 23.09], [9.351, 1.551, 17.814], [0.481, 7.598, 23.464], [9.234, 8.892, 23.092], [5.412, 1.76, 15.918], [2.231, 2.392, 21.505], [9.585, 7.042, 17.411], [3.981, 0.978, 21.99], [3.979, 6.226, 21.983], [0.416, 10.749, 18.095], [5.734, 7.638, 21.501], [6.841, 8.609, 18.346], [7.477, 2.345, 23.461], [1.742, 2.313, 15.873], [7.511, 3.786, 19.66], [2.306, 2.716, 19.435], [7.482, 7.595, 23.457], [0.48, 6.231, 21.987], [5.659, 7.35, 19.438], [0.477, 4.792, 23.516], [0.66, 3.906, 19.208], [3.98, 8.616, 16.633], [8.454, 9.984, 12.809], [3.979, 4.786, 23.511], [0.396, 5.442, 17.486], [0.321, 6.642, 19.701], [9.237, 2.394, 21.506], [2.232, 8.89, 23.09], [7.946, 9.067, 16.032], [0.044, 8.782, 13.864], [6.688, 2.401, 17.517], [9.222, 4.207, 17.503], [7.479, 4.787, 23.512], [7.308, 1.083, 19.817], [9.233, 10.364, 21.703], [7.51, 6.574, 19.888], [5.466, 6.383, 17.607], [5.73, 5.112, 21.698], [3.705, 10.281, 18.297], [3.392, 1.49, 15.372], [3.982, 7.593, 23.457], [2.23, 7.641, 21.503], [9.242, 7.644, 21.504], [2.249, 1.458, 17.88], [7.48, 6.226, 21.986], [2.264, 6.244, 17.771], [2.228, 5.114, 21.701], [7.481, 0.976, 21.99], [3.983, 10.035, 23.515], [7.48, 10.036, 23.516], [0.483, 10.04, 23.52], [3.911, 5.047, 17.356], [2.339, 7.567, 19.366], [0.563, 1.337, 19.838], [6.134, 1.829, 12.81], [3.942, 1.173, 19.83], [7.335, 2.209, 15.077], [4.243, 8.836, 19.457], [7.639, 10.653, 17.887], [6.147, 6.082, 13.672], [1.355, 3.33, 14.192], [1.925, 5.482, 14.062], [1.992, 10.073, 14.377], [0.823, 0.465, 16.033], [0.311, 5.897, 15.436], [9.242, 7.516, 15.195], [5.114, 3.852, 16.125], [2.053, 3.957, 16.904], [2.543, 8.008, 14.359], [0.443, 2.74, 12.318], [5.073, 4.561, 10.317], [7.416, 4.13, 16.239]]}, "notes_on_the_results": {"known_limit": "Where our DFT code holds a lanthanide's 4f shell in the core, it uses pslibrary's PAW files with an added f projector. That projector was set by agreement with VASP, so a repeat in VASP isn't wholly independent. "}, "run_times": ["melt and quench of 2 cells with the learned potential PET-MAD, 64 runs (164 atoms): 2,231 to 6,120 s each on 4 vCPUs (AMD EPYC, Intel Xeon).", "r²SCAN relaxation in our DFT code, 128 runs (164 atoms): 119 to 1,340 s each on 16 vCPUs (AMD EPYC, Intel Xeon).", "HSE06 single point in our DFT code, 4 runs (164 atoms): 562 to 1,025 s each on 16 vCPUs (AMD EPYC, Intel Xeon)."]}